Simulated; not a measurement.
{"reaction": "Zn(Me-amd)2 + H2O → Zn(OH)(Me-amd) + HMe-amd", "what": "Exchange of Me-amd in bis(N,N'-dimethylacetamidinato)zinc with H2O, in the gas", "ligands": {"Me-amd": "N,N'-dimethylacetamidinato", "OH": "hydroxo"}, "about": "Each species is calculated as one uncharged molecule in vacuum, in its lowest form found, whatever its form in a real solid, liquid or vapour. Molecules are chosen to fill series, and some have never been made.", "series": ["Exchange of Me-amd in M(Me-amd)2 with H2O, in the gas", "Exchange of X in ZnX2 with H2O, in the gas"], "method": {"program": "The DFT code, in Gaussian basis sets, with all electrons and scalar relativity (X2C).", "structures": "Shapes, conformers and spins were searched with the learned potential OrbMol-v2. The lowest few of each spin were then relaxed in PBE0-D3(BJ), which also gave the harmonic vibrations. That used x2c-TZVPPall on C and H, and the energies' basis on other atoms.", "energies": "Single points on those structures, each with a search for lower electronic states, in x2c-TZVPPall (quadruple zeta from K on) with added diffuse functions, and with no counterpoise correction. Open shells are unrestricted, and so is a singlet where that lowers it. Each species has the spin that is lowest in ωB97M-V, which is the main method. ωB97M(2) is a double hybrid.", "CCSD(T)": "On restricted Hartree–Fock orbitals, in x2c-TZVPPall, plus MP2's change on going to x2c-QZVPPall with added diffuse functions. Hf to Hg instead have cc-pwCVTZ-PP and cc-pwCVQZ-PP, with core potentials. The valence is correlated, with any shells just under it, and the rest is frozen. It isn't extrapolated to a complete basis.", "thermal_terms": "An ideal gas at 1 bar, of rigid rotors with PBE0-D3(BJ)'s unscaled harmonic vibrations. The entropy of modes under about 100 cm⁻¹ is damped by Grimme's formula. Only one conformer counts, so entropies and free energies of floppy molecules are rough. All the methods share these terms, and the spin–orbit shift.", "charges_and_bond_orders": "Intrinsic charges and spin populations come from the DFT code's own form of intrinsic atomic orbitals, and bond orders are Wiberg–Mayer indices in similar orbitals.", "spin_orbit_coupling": "Only degenerate radicals' first-order lowering is counted, from their PBE0 orbitals, or for a free atom from the DFT code's built-in PBE atom."}, "check_against_measurements": "This reaction counts as unchecked, as the check had too few cases like it. On 30 measured exchange enthalpies (nearly all the mean, per ligand, of replacing all of a centre's halides, methyls or hydrides with HF or water), ωB97M-V is off by a mean of 5 kJ/mol (11%), and passes the marks that were set beforehand.", "check_of_the_search": "Of 139 random reactions that were searched again, with 2.5 times the effort and other random starts, 0 of 263 species and 2 of 32 saddles came out over 4 kJ/mol lower. The largest fall in a barrier was 41 kJ/mol (13%). The reaction enthalpies moved by a mean of 0.1 kJ/mol (0.04%). That leaves out 1 whose repeat hadn't ended.", "products_less_reactants": {"enthalpy_at_298_K_kJ_per_mol": {"ωB97M-V": 35.3, "PBE0-D3(BJ)": 38.3, "r²SCAN-D4": 37.4, "ωB97M(2)": 38.8, "CCSD(T)": 47.8}, "agreement": "The 5 values agree on its sign. They span 13 kJ/mol, or 35% of ωB97M-V's.", "its_parts_kJ_per_mol": {"ωB97M-V electronic energy": 32.3, "spin–orbit shift": 0.0, "PBE0-D3(BJ) zero-point energy": 7.8, "heating to 298 K": -4.9}, "PBE0-D3(BJ)_entropy_at_298_K_J_per_mol_K": 45, "ωB97M-V_Gibbs_energy_at_1_bar_kJ_per_mol": {"298 K": 22, "500 K": 10, "700 K": -2}, "D3(BJ)_dispersion's_part_of_PBE0's_value_kJ_per_mol": 7.7}, "barrier": {"path": "One step, in the reactant's spin, in which one molecule of the co-reactant binds to the centre, and passes a hydrogen to the leaving ligand's donor atom. No other mechanism was searched, and one may be faster. Any complex of the two reactants isn't calculated here. Where a Lewis acid meets a base such as NH3 or H2O, the barrier from their complex can be higher by 100 kJ/mol or more.", "no_result": "In 32 tries the learned potential OrbMol-v2 found no saddle point that joins these reactants and products. That doesn't show that there is none."}, "species": [{"species": "Zn(Me-amd)2", "name": "bis(N,N'-dimethylacetamidinato)zinc", "formula": "C8H18N4Zn", "spin": "singlet", "starts_relaxed": {"by the learned potential": 32, "by DFT, until clearly higher": 1}, "in_PBE0-D3(BJ)": {"bonds_to_the_centre": [{"ligand": "Me-amd", "count": 2, "binds": "by 2 of its 2 possible donor atoms", "distances_Å": {"Zn–N": [2.025, 2.028]}, "sum_of_those_bonds'_orders": 0.49, "ligand's_intrinsic_charge_e": -0.71}], "angles_degrees": {"N–Zn–N": [66, 134, 135]}, "centre's_charge_e": {"intrinsic": 1.41, "Bader": 1.22}, "dipole_moment_D": 0.01, "highest_filled_level_eV": -5.41, "orbital_gap_eV": 5.17, "zero_point_energy_kJ_per_mol": 686.1, "entropy_at_298_K_J_per_mol_K": 570, "strongest_harmonic_infrared_bands_[cm⁻¹,km/mol]": [[1276, 144], [1434, 288], [1562, 118], [1603, 1030], [2980, 467]], "atoms_Å": "Zn 0.000 0.000 0.000; C -1.609 2.250 1.828; N -0.543 1.430 1.331; C 0.689 1.471 1.806; C 1.141 2.363 2.917; N 1.508 0.630 1.196; C 2.890 0.511 1.557; H -1.417 3.325 1.711; H -2.516 2.027 1.267; H -1.835 2.067 2.887; H 1.938 3.023 2.566; H 0.330 2.973 3.309; H 1.558 1.766 3.730; H 3.447 1.450 1.436; H 3.365 -0.228 0.912; H 3.036 0.176 2.593; C -1.223 -3.083 -0.057; N -0.751 -1.811 -0.521; C -0.703 -1.475 -1.798; C -1.126 -2.360 -2.925; N -0.235 -0.253 -1.994; C -0.096 0.313 -3.303; H -0.626 -3.926 -0.430; H -2.271 -3.276 -0.322; H -1.161 -3.106 1.031; H -1.483 -3.326 -2.577; H -1.919 -1.880 -3.502; H -0.289 -2.521 -3.608; H 0.302 1.323 -3.215; H -1.051 0.387 -3.842; H 0.596 -0.251 -3.943"}}, {"species": "H2O", "name": "water", "formula": "H2O", "smiles": "O", "spin": "singlet"}, {"species": "Zn(OH)(Me-amd)", "name": "(N,N'-dimethylacetamidinato)(hydroxo)zinc", "formula": "C4H10N2OZn", "spin": "singlet", "starts_relaxed": {"by the learned potential": 32, "by DFT, until clearly higher": 1}, "in_PBE0-D3(BJ)": {"bonds_to_the_centre": [{"ligand": "OH", "count": 1, "distances_Å": {"Zn–O": 1.79}, "bond_order": 0.47, "relaxed_force_constant_N_per_m": 327, "ligand's_intrinsic_charge_e": -0.74}, {"ligand": "Me-amd", "count": 1, "binds": "by 2 of its 2 possible donor atoms", "distances_Å": {"Zn–N": [2.004, 2.005]}, "sum_of_those_bonds'_orders": 0.53, "ligand's_intrinsic_charge_e": -0.67}], "angles_degrees": {"N–Zn–N": [67], "N–Zn–O": [142, 151]}, "centre's_charge_e": {"intrinsic": 1.41, "Bader": 1.21}, "dipole_moment_D": 4.24, "highest_filled_level_eV": -5.98, "orbital_gap_eV": 5.54, "zero_point_energy_kJ_per_mol": 377.9, "entropy_at_298_K_J_per_mol_K": 444, "strongest_harmonic_infrared_bands_[cm⁻¹,km/mol]": [[661, 122], [1436, 151], [1563, 85], [1597, 498], [2989, 114]], "atoms_Å": "Zn 0.000 0.000 0.000; O 1.392 -1.066 -0.361; H 1.522 -1.766 0.278; C -1.074 2.600 -1.710; N -0.996 1.599 -0.683; C -1.834 1.525 0.336; C -2.977 2.455 0.567; N -1.556 0.520 1.153; C -2.333 0.239 2.326; H -0.271 2.434 -2.426; H -2.017 2.564 -2.268; H -0.953 3.619 -1.321; H -3.912 1.894 0.613; H -3.057 3.209 -0.213; H -2.859 2.956 1.530; H -3.376 -0.014 2.094; H -1.903 -0.616 2.844; H -2.347 1.075 3.037"}}, {"species": "HMe-amd", "name": "N,N'-dimethylacetamidine", "formula": "C4H10N2", "smiles": "CN=C(C)NC", "spin": "singlet"}], "run_times": ["search over shapes, conformers and spins, with the learned potential OrbMol-v2, 4 runs (3 to 31 atoms): 13 to 290 s each on 4 vCPUs (AMD EPYC).", "PBE0-D3(BJ) relaxations and vibrations, in the DFT code (31 atoms): 352 s on 16 vCPUs (AMD EPYC).", "single points in four functionals, with PBE0's charges and bond orders, in the DFT code (31 atoms): 222 s on 16 vCPUs (AMD EPYC).", "PBE0-D3(BJ) relaxations and vibrations, in the DFT code, 2 runs (3 to 16 atoms): 7 to 44 s each on 4 vCPUs (AMD EPYC).", "single points in four functionals, with PBE0's charges and bond orders, in the DFT code, 2 runs (3 to 16 atoms): 13 to 51 s each on 4 vCPUs (AMD EPYC).", "PBE0-D3(BJ) relaxations and vibrations, in the DFT code (18 atoms): 182 s on 8 vCPUs (AMD EPYC).", "single points in four functionals, with PBE0's charges and bond orders, in the DFT code (18 atoms): 99 s on 8 vCPUs (AMD EPYC).", "CCSD(T) in a triple-zeta basis, and MP2 in a quadruple-zeta one, in the DFT code (31 atoms): 66 s on one H200.", "CCSD(T) in a triple-zeta basis, and MP2 in a quadruple-zeta one, in the DFT code (3 atoms): 3 s on 4 vCPUs (AMD EPYC).", "CCSD(T) in a triple-zeta basis, and MP2 in a quadruple-zeta one, in the DFT code, 2 runs (16 to 18 atoms): 42 to 570 s each on 16 vCPUs (AMD EPYC).", "search for the saddle point, with the learned potential OrbMol-v2 (34 atoms): 1,178 s on 4 vCPUs (AMD EPYC)."]}